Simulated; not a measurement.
{"material": "Pd(111) on CaZrO₃(001) (orthorhombic perovskite structure)", "family": "metal films on oxides and halides", "design": {"metal": "Pd(111)", "substrate": "CaZrO3(001)"}, "interface": "Pd(111) on CaZrO₃(001) (orthorhombic perovskite structure)", "metal_structure": "fcc", "model": "A clean film on a clean face, at 0 K. It is strained to a common cell with at least six of its atoms to a layer, and never to a smaller one or a multiple of that, even where the two lattices match, so it usually meets the face at many different sites. The work of adhesion is the work to part them, or twice the metal's surface energy if that is less. The contact angle follows from it by the Young–Dupré equation.", "method": "r²SCAN+rVV10 with PAW at 450 eV, in the DFT code. The learned potential PET-MAD searched for the face's reconstruction and the film's placing, and DFT relaxed the lowest that it found, with the ceramic's lower half held and the film's outer layers rigid. There is no dipole correction. Each material's crystal and surface energy, and an insulator's band edges, were calculated once beforehand, and aren't among this design's timed runs.", "check_against_measurements": {"summary": "The work of adhesion was compared with published wetting, mostly read at second hand (Harding 1970, Ogino 1973, Li 1992, Gladkikh 2015, and others). Nearly all is of liquid drops, whose works were divided by 0.78, the median ratio of the liquids' measured tensions to the calculated surface energies. On 46 pairs, changes were 0.73 J/m² off, against 0.84 for predicting none, but changes of substrate alone were no better than predicting none, and Fe, Co and Ni on silica came out about 1 J/m² too low. So the least change is supported only for a change of metal. A single contact angle, fitted to all pairs, does better, at 0.60. Pairs that reacted in the laboratory were left out, though some are allowed here, such as Ti on MgO. The angle was not scored, and the height and the barrier are unchecked. Three pairs that were found later, on Y₂O₃ and BaTiO₃, were missed by 0.4 to 0.6 J/m², and leave those figures nearly as they are. Only 16 of the listed crystals were compared, so the rest are unchecked, as are films of Sb, Bi and compounds.", "properties": {"work of adhesion": {"bar": "missed, with an error in a change of 0.73 J/m² where at most 0.45 was allowed, and 73% of signs right where 80% were needed", "least_change_taken_as_resolved": "0.8 J/m²"}}, "failed": {"a work of adhesion's change between two substrates": "an error in a change of 0.68 J/m², against a bar of 0.45 and 0.60 for predicting no change"}}, "work_of_adhesion_J_per_m2": 1.35, "work_to_part_J_per_m2": 1.35, "work_to_part_before_sides_relax_J_per_m2": 1.67, "work_to_part_by_PET_MAD_J_per_m2": 0.97, "given_back_as_sides_relax_J_per_m2": {"film": 0.05, "ceramic": 0.27}, "contact_angle_degrees": 107, "metal_surface_energy_J_per_m2": 1.89, "ceramic_surface_energy_mean_of_both_faces_J_per_m2": 1.5, "first_layer_above_highest_ceramic_atom_angstrom": 1.91, "first_layer_to_nearest_ceramic_atom": {"Pd–O": {"least_angstrom": 2.08, "mean_angstrom": 2.63, "film_atoms": 14, "film_atoms_near_the_least": 7, "near_means_within_angstrom": 0.35}, "Pd–Ca": {"least_angstrom": 2.87, "mean_angstrom": 3.33, "film_atoms": 14, "film_atoms_near_the_least": 7, "near_means_within_angstrom": 0.35}, "Pd–Zr": {"least_angstrom": 2.87, "mean_angstrom": 3.43, "film_atoms": 14, "film_atoms_near_the_least": 5, "near_means_within_angstrom": 0.35}}, "in_the_top_angstrom_of_a_cell_of_the_bare_face": "4 O, 2 Ca and 2 Zr", "area_angstrom2": 92.0, "film_principal_strains": [0.0486, -0.0446], "angle_as_laid_between_film_shortest_in_plane_bond_and_face_shortest_repeat_degrees": 24.8, "k_mesh": [3, 3, 1], "electron_barrier_with_HSE06_edges_eV": 2.52, "ceramic_HSE06_gap_on_its_mesh_eV": 5.66, "barrier_range_over_the_middle_atoms_eV": 0.5, "barrier_definition": "The bulk's HSE06 conduction edge, lined up on the electrostatic potential at the slab's middle atoms, less the slab's r²SCAN+rVV10 Fermi level. The range is the span of those atoms' line-ups. That span is between single sites of a thin, relaxed slab, and isn't the mean's error. In 173 test designs the innermost atoms alone moved the mean by at most about 0.25 eV.", "bulk_HSE06_and_r2SCAN_edges_seconds_on_16_CPUs": 69, "crystals": ["CaZrO₃ is indexed in Pnma, with a = 5.755 Å, b = 7.991 Å, c = 5.565 Å, as DFT relaxed it. It started from the Crystallography Open Database's entry 1532747, which PET-MAD relaxed first."], "structure_relaxed_by_PET_MAD": {"cell_angstrom": [[5.755, 7.991, 0.0], [-5.755, 7.991, 0.0], [0.0, 0.0, 29.761]], "elements": ["O", "O", "O", "O", "O", "O", "Ca", "Ca", "Zr", "Zr", "Zr", "Zr", "Ca", "Ca", "O", "O", "O", "O", "O", "O", "O", "O", "O", "O", "O", "O", "Ca", "Ca", "Zr", "Zr", "Zr", "Zr", "Ca", "Ca", "O", "O", "O", "O", "O", "O", "O", "O", "O", "O", "O", "O", "Ca", "Ca", "Zr", "Zr", "Zr", "Zr", "Ca", "Ca", "O", "O", "O", "O", "O", "O", "O", "O", "O", "O", "O", "O", "Ca", "Ca", "Zr", "Zr", "Zr", "Zr", "Ca", "Ca", "O", "O", "O", "O", "O", "O", "Pd", "Pd", "Pd", "Pd", "Pd", "Pd", "Pd", "Pd", "Pd", "Pd", "Pd", "Pd", "Pd", "Pd", "Pd", "Pd", "Pd", "Pd", "Pd", "Pd", "Pd", "Pd", "Pd", "Pd", "Pd", "Pd", "Pd", "Pd", "Pd", "Pd", "Pd", "Pd", "Pd", "Pd", "Pd", "Pd", "Pd", "Pd", "Pd", "Pd", "Pd", "Pd", "Pd", "Pd", "Pd", "Pd", "Pd", "Pd", "Pd", "Pd", "Pd", "Pd", "Pd", "Pd", "Pd", "Pd"], "positions_angstrom": [[-0.846, 11.922, 5.5], [-0.846, 3.932, 5.5], [-0.846, 8.054, 5.5], [4.909, 8.054, 5.5], [2.657, 5.993, 5.687], [-3.098, 5.993, 5.687], [0.242, 1.998, 6.229], [0.242, 9.988, 6.229], [-2.593, 7.918, 6.335], [3.162, 7.918, 6.335], [-2.593, 12.058, 6.335], [-2.593, 4.067, 6.335], [0.3, 13.984, 6.01], [0.3, 5.993, 6.01], [-3.128, 9.988, 6.313], [2.628, 9.988, 6.313], [1.221, 4.354, 7.431], [1.221, 12.345, 7.431], [1.222, 7.632, 7.431], [-4.534, 7.632, 7.431], [-1.828, 12.348, 8.133], [-1.828, 4.357, 8.133], [3.927, 7.628, 8.133], [-1.828, 7.628, 8.133], [-0.276, 9.988, 8.465], [-0.276, 1.998, 8.465], [2.573, 5.993, 9.084], [-3.182, 5.993, 9.084], [-5.693, 7.994, 9.065], [0.063, 7.994, 9.065], [0.062, 3.992, 9.065], [0.062, 11.983, 9.065], [-2.555, 9.988, 9.221], [3.201, 9.988, 9.221], [0.223, 5.993, 9.666], [0.223, 13.984, 9.666], [1.729, 3.535, 10.206], [1.729, 11.525, 10.206], [-4.026, 8.452, 10.206], [1.729, 8.452, 10.206], [-1.169, 11.483, 10.754], [-1.159, 3.511, 10.79], [-1.156, 8.458, 10.795], [4.598, 8.483, 10.781], [3.095, 6.008, 11.319], [-2.623, 5.986, 11.354], [0.282, 1.992, 11.89], [0.277, 10.001, 11.845], [-2.835, 7.992, 11.926], [2.926, 8.014, 11.909], [-2.833, 11.97, 11.904], [-2.827, 3.98, 11.934], [-0.286, 13.98, 11.937], [-0.252, 5.994, 11.959], [-3.122, 9.982, 12.521], [2.607, 9.996, 12.518], [1.093, 4.36, 12.919], [1.084, 12.375, 12.929], [1.108, 7.608, 12.96], [-4.687, 7.615, 12.943], [-1.604, 12.461, 13.443], [-1.617, 4.277, 13.613], [4.087, 7.681, 13.574], [-1.656, 7.632, 13.599], [-0.282, 10.004, 14.245], [-0.11, 1.969, 14.35], [3.004, 6.023, 14.78], [-2.598, 5.938, 14.906], [-5.605, 7.913, 14.729], [0.191, 8.018, 14.702], [0.275, 3.995, 14.732], [0.092, 12.005, 14.663], [-2.635, 9.816, 14.779], [3.224, 10.074, 14.757], [0.029, 6.005, 15.209], [-0.388, 13.954, 15.289], [2.18, 3.892, 15.4], [1.942, 11.939, 15.463], [-3.774, 7.838, 15.548], [1.994, 8.274, 15.59], [-0.684, 13.702, 17.406], [-0.327, 16.575, 17.511], [-2.323, 18.266, 17.668], [1.413, 11.983, 17.462], [2.184, 17.682, 17.624], [0.08, 19.341, 17.526], [-1.914, 21.098, 17.599], [1.8, 14.943, 17.52], [2.549, 20.416, 17.41], [0.49, 22.192, 17.44], [4.27, 16.01, 17.439], [-2.77, 15.399, 17.431], [0.964, 25.106, 17.453], [4.68, 18.829, 17.405], [-0.256, 12.192, 19.696], [0.12, 15.017, 19.763], [-1.944, 16.694, 19.807], [-3.994, 18.457, 19.797], [2.62, 16.173, 19.822], [0.533, 17.869, 19.818], [-1.51, 19.607, 19.844], [2.174, 13.348, 19.752], [3.04, 19.042, 19.782], [0.961, 20.739, 19.754], [-1.093, 22.467, 19.78], [3.419, 21.849, 19.637], [1.356, 23.553, 19.747], [5.089, 17.322, 19.721], [0.15, 10.654, 22.014], [0.561, 13.508, 22.014], [-1.494, 15.22, 22.014], [-3.55, 16.932, 22.014], [3.028, 14.649, 22.014], [0.972, 16.361, 22.014], [-1.083, 18.074, 22.014], [-3.139, 19.786, 22.014], [3.439, 17.503, 22.014], [1.383, 19.215, 22.014], [-0.672, 20.928, 22.014], [3.85, 20.357, 22.014], [1.794, 22.069, 22.014], [-0.261, 23.781, 22.014], [-0.946, 13.698, 24.261], [-0.535, 16.552, 24.261], [-2.591, 18.264, 24.261], [1.109, 11.985, 24.261], [1.931, 17.693, 24.261], [-0.124, 19.405, 24.261], [-2.18, 21.118, 24.261], [1.52, 14.839, 24.261], [2.342, 20.547, 24.261], [0.287, 22.259, 24.261], [3.987, 15.981, 24.261], [-3.002, 15.41, 24.261], [0.698, 25.113, 24.261], [4.398, 18.835, 24.261]]}, "structure_relaxed_by_DFT": {"cell_angstrom": [[5.755, 7.991, 0.0], [-5.755, 7.991, 0.0], [0.0, 0.0, 29.761]], "elements": ["O", "O", "O", "O", "O", "O", "Ca", "Ca", "Zr", "Zr", "Zr", "Zr", "Ca", "Ca", "O", "O", "O", "O", "O", "O", "O", "O", "O", "O", "O", "O", "Ca", "Ca", "Zr", "Zr", "Zr", "Zr", "Ca", "Ca", "O", "O", "O", "O", "O", "O", "O", "O", "O", "O", "O", "O", "Ca", "Ca", "Zr", "Zr", "Zr", "Zr", "Ca", "Ca", "O", "O", "O", "O", "O", "O", "O", "O", "O", "O", "O", "O", "Ca", "Ca", "Zr", "Zr", "Zr", "Zr", "Ca", "Ca", "O", "O", "O", "O", "O", "O", "Pd", "Pd", "Pd", "Pd", "Pd", "Pd", "Pd", "Pd", "Pd", "Pd", "Pd", "Pd", "Pd", "Pd", "Pd", "Pd", "Pd", "Pd", "Pd", "Pd", "Pd", "Pd", "Pd", "Pd", "Pd", "Pd", "Pd", "Pd", "Pd", "Pd", "Pd", "Pd", "Pd", "Pd", "Pd", "Pd", "Pd", "Pd", "Pd", "Pd", "Pd", "Pd", "Pd", "Pd", "Pd", "Pd", "Pd", "Pd", "Pd", "Pd", "Pd", "Pd", "Pd", "Pd", "Pd", "Pd"], "positions_angstrom": [[-0.846, 11.922, 5.5], [-0.846, 3.932, 5.5], [-0.846, 8.054, 5.5], [4.909, 8.054, 5.5], [2.657, 5.993, 5.687], [-3.098, 5.993, 5.687], [0.242, 1.998, 6.229], [0.242, 9.988, 6.229], [-2.593, 7.918, 6.335], [3.162, 7.918, 6.335], [-2.593, 12.058, 6.335], [-2.593, 4.067, 6.335], [0.3, 13.984, 6.01], [0.3, 5.993, 6.01], [-3.128, 9.988, 6.313], [2.628, 9.988, 6.313], [1.221, 4.354, 7.431], [1.221, 12.345, 7.431], [1.222, 7.632, 7.431], [-4.534, 7.632, 7.431], [-1.828, 12.348, 8.133], [-1.828, 4.357, 8.133], [3.927, 7.628, 8.133], [-1.828, 7.628, 8.133], [-0.276, 9.988, 8.465], [-0.276, 1.998, 8.465], [2.573, 5.993, 9.084], [-3.182, 5.993, 9.084], [-5.693, 7.994, 9.065], [0.063, 7.994, 9.065], [0.062, 3.992, 9.065], [0.062, 11.983, 9.065], [-2.555, 9.988, 9.221], [3.201, 9.988, 9.221], [0.223, 5.993, 9.666], [0.223, 13.984, 9.666], [1.729, 3.535, 10.206], [1.729, 11.525, 10.206], [-4.026, 8.452, 10.206], [1.729, 8.452, 10.206], [-1.161, 11.482, 10.757], [-1.154, 3.506, 10.788], [-1.149, 8.46, 10.797], [4.604, 8.483, 10.78], [3.1, 6.004, 11.318], [-2.616, 5.987, 11.352], [0.296, 1.988, 11.857], [0.288, 10.002, 11.83], [-2.83, 7.991, 11.917], [2.929, 8.011, 11.891], [-2.828, 11.965, 11.894], [-2.824, 3.983, 11.916], [-0.294, 13.97, 11.919], [-0.255, 6.0, 11.945], [-3.123, 9.979, 12.524], [2.609, 9.995, 12.506], [1.106, 4.386, 12.901], [1.088, 12.382, 12.912], [1.122, 7.591, 12.953], [-4.68, 7.588, 12.914], [-1.607, 12.457, 13.445], [-1.618, 4.278, 13.606], [4.086, 7.676, 13.563], [-1.65, 7.631, 13.598], [-0.271, 10.003, 14.248], [-0.104, 1.965, 14.324], [2.998, 6.021, 14.757], [-2.584, 5.934, 14.901], [-5.604, 7.912, 14.674], [0.205, 8.01, 14.679], [0.274, 3.99, 14.684], [0.106, 12.008, 14.632], [-2.626, 9.81, 14.776], [3.225, 10.066, 14.718], [0.03, 6.001, 15.181], [-0.376, 13.954, 15.269], [2.17, 3.885, 15.388], [1.958, 11.923, 15.427], [-3.768, 7.855, 15.505], [2.027, 8.249, 15.551], [-0.676, 13.726, 17.374], [-0.328, 16.586, 17.475], [-2.331, 18.283, 17.615], [1.399, 11.99, 17.432], [2.186, 17.701, 17.598], [0.08, 19.355, 17.479], [-1.915, 21.105, 17.576], [1.816, 14.944, 17.476], [2.559, 20.459, 17.38], [0.486, 22.208, 17.404], [4.282, 16.042, 17.425], [-2.785, 15.419, 17.406], [0.957, 25.15, 17.449], [4.665, 18.85, 17.395], [-0.264, 12.209, 19.655], [0.115, 15.019, 19.714], [-1.948, 16.698, 19.755], [-3.992, 18.469, 19.755], [2.611, 16.174, 19.775], [0.529, 17.873, 19.77], [-1.502, 19.606, 19.791], [2.179, 13.352, 19.708], [3.027, 19.057, 19.742], [0.951, 20.755, 19.71], [-1.099, 22.48, 19.738], [3.409, 21.868, 19.592], [1.344, 23.568, 19.697], [5.082, 17.339, 19.696], [0.137, 10.652, 21.956], [0.548, 13.506, 21.956], [-1.507, 15.218, 21.956], [-3.563, 16.931, 21.956], [3.015, 14.648, 21.956], [0.959, 16.36, 21.956], [-1.096, 18.072, 21.956], [-3.152, 19.785, 21.956], [3.426, 17.502, 21.956], [1.37, 19.214, 21.956], [-0.685, 20.926, 21.956], [3.837, 20.355, 21.956], [1.781, 22.068, 21.956], [-0.274, 23.78, 21.956], [-0.959, 13.696, 24.203], [-0.548, 16.55, 24.203], [-2.604, 18.262, 24.203], [1.096, 11.984, 24.203], [1.918, 17.692, 24.203], [-0.137, 19.404, 24.203], [-2.193, 21.116, 24.203], [1.507, 14.838, 24.203], [2.329, 20.546, 24.203], [0.274, 22.258, 24.203], [3.974, 15.979, 24.203], [-3.015, 15.409, 24.203], [0.685, 25.112, 24.203], [4.385, 18.833, 24.203]]}, "run_times": ["search of a film's placings with PET-MAD (136 atoms): 96 s on 16 vCPUs (AMD EPYC).", "r²SCAN+rVV10 relaxation of a slab, 5 runs (56 to 136 atoms): 63 to 637 s each on 16 vCPUs (AMD EPYC, Intel Xeon).", "r²SCAN+rVV10 levels of a slab (136 atoms): 160 s on 16 vCPUs (Intel Xeon)."]}